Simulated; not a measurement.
{"formula": "CrB4", "space_group": "Pnnm", "property": "a calculation that gave no result", "of": {"calculation": "a search for hops corrected by DFT", "settings": {"ion": "B", "by": "interstitial", "directions": 1}}, "method": {"name": "a search for hops corrected by DFT, for the crystal as relaxed in r²SCAN", "program": "UPET 0.3.1, and the DFT code"}, "structure": {"cell": {"a": 4.705, "b": 5.445, "c": 2.846}, "sites": [["Cr", "2a", 0, 0, 0], ["B", "4g", 0.1632, 0.3684, 0], ["B", "4g", 0.2257, 0.6804, 0]], "relaxed_in": "r²SCAN", "starting_structure": "a calculated one from the Materials Project"}, "ground_state": {"method": "r²SCAN", "program": "dft", "energy_above_hull_meV_per_atom": 0, "magnetic_order": "none"}, "notes_on_the_results": {"notes": ["No barrier is given for interstitial B, since DFT didn't settle the saddle in 10 steps from the learned potential's structure. The search ran in the learned potential PET-OMat, in a supercell of 80 atoms that repeats every 9.2 Å, with the crystal's lattice held. The interstitial is neutral, since the crystal is a metal. As the potential relaxes it, without DFT, the interstitial is at (0.43, 0.21, 0.00), with 6 B at 1.73 to 1.90 Å and 3 Cr at 2.13 to 2.26 Å. Energies are counted from the interstitial's lowest form, and the potential's values, with the same correction for the cell's size, are in brackets. Those values, all of the potential's other figures below and the lengths of the hops come from structures that the potential relaxed and DFT didn't. The hop calculated in r²SCAN is one in which 2 atoms move together, by 1.84 and 1.53 Å, with its saddle at 1.09 eV (0.82). DFT's steps broke off before they had settled the saddle at 1.09 eV, so that energy is only the last step's, and is no result. The potential's own energies, on structures that it relaxed and DFT didn't, give 0.82 eV. Taken as they stand, DFT's give a path in the ac plane at 1.09 eV, which includes −0.02 eV for the cell's size, from structures that the potential relaxed and DFT didn't. That figure comes from a run that broke down, so it is no result. Within one search, any second potential only recalculates the energies, with no atom moved, and its figures aren't given here."]}, "run_times": {"this_calculation": ["The learned potential PET-MAD, relaxations and nudged elastic bands for an interstitial's hops, then single points of the smaller cell in PET-OMat (81 atoms, at least 17 paths, minima and saddles relaxed again with 321 atoms): 2.1 h on 16 vCPUs (AMD EPYC).", "The learned potential PET-OMat, relaxations and nudged elastic bands for an interstitial's hops, then single points of the smaller cell in PET-MAD (81 atoms, at least 6 paths, minima and saddles relaxed again with 321 atoms): 15 min on 16 vCPUs (Intel Xeon).", "The learned potential PET-OMat, finite-difference Hessian to precondition DFT's steps, 2 runs (81 atoms): 61 to 63 s each on 4 vCPUs (AMD EPYC).", "r²SCAN single point, 13 runs (81 atoms, 96 k-points): 57 s to 2.6 min each on 16 vCPUs (AMD EPYC), summing to 22 min.", "Together these used 43 vCPU-hours."]}}